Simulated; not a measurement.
{"film": "amorphous In–Zn oxide (In:Zn = 5:1)", "defect": "an oxygen vacancy", "series": "Oxygen vacancies in amorphous In–Zn oxide (In:Zn = 5:1), from site to site", "method": "Plane-wave PAW DFT in our DFT code, at the one k-point (¼, ¼, ¼) and at the film's own fixed lattice. r²SCAN found the structures, with the middle of a smooth cutoff at 330 eV in the searches and then at 540 eV. HSE06, DD-PBE0 and HISS are single points at those structures, at 510 eV. DD-PBE0 has 1/ε∞ = 0.244 of exact exchange, by the film's calculated ε∞, and HISS is a double range-separated hybrid. An even number of electrons was relaxed without spin, and then tested for a lower magnetic state in r²SCAN, but in the hybrids only at saddles with a narrow gap. \"HSE06, relaxed\" is no single point, but has each structure converged again in HSE06. At each charge DFT relaxed starting structures about the site, and for a full shell that stayed there a learned potential proposed more. The lowest form at the site was taken, which needn't be the lowest in the cell. Where hops were searched, it then settled, step by step, into any lower minimum that it reaches with its electrons kept, either over less than 0.2 eV or, if that minimum is no hop away, by a way no higher than its lowest hop. Values are for the settled form unless they say otherwise. A vacancy lies at that O site of the perfect film which is left over when all O are matched to those by the least movement, so it can move while trapped electrons stay on some of the same metals. An ionised one often settles at another site, and its main level then includes that move. Annealing, which wasn't done, would let an ionised one find lower sites and the glass close up further about it, and so raise its levels. A formation energy has the Fermi level at the conduction edge, counts O from ½O₂ and H from ½H₂ at rest, and has Kumagai and Oba's correction for a charge's images. A level (q/q′) is the Fermi level at which those charges tie. Levels are counted from the same method's conduction edge in the perfect cell, with its atoms at rest, so a negative one is in the gap and a positive one in the band. That edge is at Γ, from a 2×2×2 mesh. Electrons that spread over more than a quarter of the atoms are the band's, and give no value. Atoms' shares and charges, lengths and harmonic wavenumbers are r²SCAN's. A free energy adds the ideal gas and three modes for each atom that comes or goes, and no other change in the film's vibrations or edges. To see whether the glass itself had relaxed, each full shell's form was undone, with any missing O put back in the best of up to 25 holes. A form one hop away wasn't, and may include such a gain. It's the end of one of the lowest few hops, and others may end lower. In, Ga and Zn count as bonded to O within 2.65, 2.35 and 2.5 Å, and to H within 2.45, 2.2 and 2.25. A bond to O is broken or made if it passes that by 0.15 Å on both sides. Coordinates are in Å from the O, the vacant site, the H or the middle of two H.", "film's_making": "The film is modelled by 7 cubic, periodic and stoichiometric cells of 174 atoms, with no surface and no hydrogen of their own. A learned potential cooled each from a melt, at 30 K/ps from 1,900 to 700 K, at no pressure. Most compositions were cooled more slowly, but those like this one then tend to crystallise. 1 more of this film's cells was dropped for beginning to crystallise. r²SCAN relaxed the cells to zero pressure, though a cube keeps a shear stress of about 1 GPa, and aged them: it put a vacancy (neutral, and +2) or a proton at each O, or a hydride beside each metal atom, relaxed, undid that and relaxed again, and kept any form that was over 0.04 eV lower with no O–O or metal–metal bond. A wider search can still find lower ones. A sputtered or ALD film isn't made so, and its structure may differ.", "known_errors": "At 34 sites r²SCAN's search was repeated with twice the effort and another seed. Of their 60 forms, 49 kept their energy within 0.05 eV. Seven came out lower, by up to 0.4 eV (about 30% of r²SCAN's gap), and four higher, by up to 0.75. Forms in five compositions were relaxed again in cells eight times as large, in r²SCAN at the lower cutoff and with no new search. Some bare vacancies then gave their electrons to the band, and fell by 0.4 to 1.5 eV (30% of r²SCAN's gap or more), so the small cell can hold forms that a film wouldn't. They were all three neutral ones whose filled level lay within 0.3 eV of the conduction edge, three of 13 from there to 0.7, and seven of nine at +1 within 0.6, but none of 13 deeper forms. With electrons kept at the defect, 39 levels moved by 0.05 eV (root mean square; 4% of that gap), and 81 formation energies by 0.06, but 20 others, in which more than five atoms move over 0.5 Å, by 0.18 (15%). At the same structures, 16 r²SCAN levels differed in VASP by 0.04 eV, and 40 formation energies by 0.07 (root mean squares; 3 and 5% of the gap). From each method's conduction edge, 29 levels lay on average 0.57 eV higher in r²SCAN than in the RPA with G₀W₀'s edge, and 0.40 higher in HSE06 (19 and 14% of G₀W₀'s gap). DD-PBE0's and HISS's differed from the RPA's by 2 and 5% of it (root mean squares), though their gaps are 17% wider. Where the ionised vacancy barely stays at its site, how far it settles depends on the search. ", "lab_check": "We found no measured thermodynamic level or formation energy of this defect in an amorphous film, so those and their trends with composition are unchecked. In crystalline ZnO, each method makes the vacancy deep, with no stable +1 charge, as is observed. Its filled level's depth there was 32% (1.0 eV) less than its absorption peak's energy in HSE06, which misses our bar of 0.8 eV, and 9 to 11% less in DD-PBE0 and HISS. With no bar set, 53 neutral vacancies' filled levels in amorphous InGaZnO₄ were compared with the mean optical depths of states in two sorts of transistor, which were put down to vacancies only by comparison with DFT. On average HSE06's were 17 and 31% too shallow, DD-PBE0's 36 and 13% too deep, and HISS's within 15%. HSE06's gap of amorphous InGaZnO₄ is 21% under measured ones, and DD-PBE0's and HISS's are 8 to 9% over.", "cell": {"atoms": "In60 Zn12 O102", "side_Å": 13.26, "film's_density_g/cm³": 6.63}, "site": "cell 7, site 123 (In3), an O that was chosen at random, apart from its cell's others, but its defect then led to a lower form of the cell, in which it needn't be a typical one", "that_O_in_the_perfect_film": {"its_metals_(and_how_many_O_each_has)": "In at 2.12 Å (6 O), In at 2.13 Å (5 O), In at 2.16 Å (5 O)", "Bader_charge_e": -1.29, "electron's_potential_energy_over_the_mean_at_O_eV": 0.29, "atoms_within_3.5_Å_xyz": "O 0.00 0.00 0.00; In 0.43 -1.70 1.19; In -1.64 1.11 0.78; In 0.46 0.42 -2.07; O -0.05 2.50 1.04; O -0.34 -1.46 -2.41; O 0.02 -0.39 2.92; O -2.91 -0.49 0.24; O -0.60 -2.93 -0.27; O 2.12 -2.33 0.05; O 2.57 0.26 -1.89; In -2.17 -1.93 -1.35; In 0.91 1.55 2.75; O 0.03 2.45 -2.21"}, "cell's_gap_eV": {"r²SCAN": 0.45, "HSE06": 1.48, "DD-PBE0": 2.11, "HISS": 2.34, "HSE06, relaxed": 1.6}, "calculated_static_permittivity_in_the_correction": 15.4, "charges": [{"charge": "+2", "starting_structures": "26, of which 3 went to another place or bonding", "film's_change": {"furthest_move": "O by 0.69 Å", "move_over_0.5_Å": "1 O and 1 In", "bonds_broken": "1 In–O", "bonds_made": "1 In–O"}, "atoms_within_3.5_Å_xyz": "In -1.77 1.08 1.10; O -0.34 -0.24 2.39; O -0.05 2.27 0.95; In 0.48 -1.95 1.43; O -0.37 -1.19 -2.29; In 0.67 0.56 -2.63; O -0.59 -2.80 -0.21; O -2.84 -0.52 0.32; O 2.09 -2.23 0.11; In -2.20 -1.88 -1.32; O 2.58 0.32 -1.88; In 0.94 1.50 2.72; O 0.07 2.48 -2.27; O -2.74 2.02 -0.56", "formation_energy_eV": {"r²SCAN": 1.79, "HSE06": 1.79, "DD-PBE0": 2.36, "HISS": 2.74, "HSE06, relaxed": 1.86}, "of_which_the_images'_correction_in_r²SCAN_eV": 0.37}, {"charge": "+1", "starting_structures": "4, of which 3 gave electrons to the conduction band", "trapped_electrons": {"of_the_highest_filled_level": "In with 4 O has 24% (and gains 0.36 e), In with 5 O has 5% (and gains 0.14 e)", "closest_of_those_metals": "In–In at 3.49 Å, against 3.56 in the perfect film"}, "film's_change": {"furthest_move": "In by 1.50 Å", "move_over_0.5_Å": "3 In, 10 O and 1 Zn", "bonds_broken": "8 In–O and 2 Zn–O", "bonds_made": "7 In–O and 1 Zn–O"}, "trapped_electrons'_Kohn–Sham_level_eV": {"r²SCAN": -0.2, "HSE06": -0.6, "DD-PBE0": -1.19, "HISS": -1.06, "HSE06, relaxed": -0.71}, "formation_energy_eV": {"r²SCAN": 2.78, "HSE06": 2.78, "DD-PBE0": 3.07, "HISS": 3.59, "HSE06, relaxed": 2.81}, "of_which_the_images'_correction_in_r²SCAN_eV": 0.07}, {"charge": "0", "starting_structures": "66, of which 44 gave electrons to the conduction band and 4 went to another place or bonding", "trapped_electrons": {"of_the_highest_filled_level": "In with 3 O has 14% (and gains 0.72 e), In with 5 O has 7% (and gains 0.27 e)", "closest_of_those_metals": "In–In at 2.91 Å, against 4.67 in the perfect film"}, "film's_change": {"furthest_move": "In by 1.59 Å", "move_over_0.5_Å": "5 In, 6 O and 1 Zn", "bonds_broken": "6 In–O and 1 Zn–O", "bonds_made": "5 In–O and 2 Zn–O"}, "atoms_within_3.5_Å_xyz": "O 0.14 1.94 0.49; In 1.54 0.78 1.46; O -0.47 -0.33 2.24; In -1.71 1.13 1.13; In 0.42 -2.02 1.30; O -0.42 -1.19 -2.35; In 0.66 0.53 -2.69; O -2.86 -0.46 0.29; O -0.65 -2.95 -0.34; In -2.22 -1.85 -1.33; O 2.08 -2.50 0.06; O 2.59 0.34 -2.02; O 0.05 2.45 -2.41; O -2.79 2.04 -0.49; In 3.41 -0.74 -0.17", "trapped_electrons'_Kohn–Sham_level_eV": {"r²SCAN": -0.43, "HSE06": -1.0, "DD-PBE0": -1.61, "HISS": -1.54, "HSE06, relaxed": -1.13}, "formation_energy_eV": {"r²SCAN": 2.66, "HSE06": 2.36, "DD-PBE0": 2.36, "HISS": 2.63, "HSE06, relaxed": 2.37}}], "level_(+2/0)_from_the_conduction_edge_eV": {"r²SCAN": 0.44, "HSE06": 0.28, "DD-PBE0": 0.0, "HISS": -0.05, "HSE06, relaxed": 0.26}, "stable_charge_at_the_conduction_edge,_before_any_hop": {"r²SCAN": "+2", "HSE06": "+2", "DD-PBE0": "+2", "HISS": "0", "HSE06, relaxed": "+2"}, "those_methods_agree_on_it": false, "levels_with_every_charge_at_the_chosen_site_eV": {"(+2/+1)": {"r²SCAN": 0.99, "HSE06": 0.99, "DD-PBE0": 0.7, "HISS": 0.85, "HSE06, relaxed": 0.95}, "(+1/0)": {"r²SCAN": -0.11, "HSE06": -0.42, "DD-PBE0": -0.7, "HISS": -0.96, "HSE06, relaxed": -0.44}}, "correlation_energy_U_there,_the_second_electron's_level_less_the_first's_eV": {"r²SCAN": -1.1, "HSE06": -1.41, "DD-PBE0": -1.41, "HISS": -1.82, "HSE06, relaxed": -1.39}, "notes": ["Adding this defect and undoing it lowered the cell by 0.20 eV in r²SCAN, so the search began again from the lower cell, in which the chosen O may have moved, and all values are counted from that.", "At charge +1, in r²SCAN, the highest filled level lies over the conduction edge or within 0.6 eV of it, so in a larger cell the band may take its electrons.", "At charge 0, the first starts gave no form, so further ones moved metals or an O by 1 to 3 Å, and how fast this one arises is unknown."], "note_on_the_runs": "A run of rough relaxations has up to four, with the time of all and the steps of the longest.", "run_times": ["rough r²SCAN relaxations of a search, in our DFT code, 36 runs (173 to 174 atoms): 31 to 784 s each on 8 vCPUs (AMD EPYC).", "relaxations with a learned potential, and not DFT, 4 runs (173 atoms): 4 to 9 s each on one shared H100.", "rough r²SCAN relaxations of a search, in our DFT code, 26 runs (173 to 174 atoms): 133 to 1,942 s each on 4 vCPUs (AMD EPYC, Intel Xeon).", "r²SCAN relaxation and single point, in our DFT code, 2 runs (173 to 174 atoms): 175 to 262 s each on 8 vCPUs (AMD EPYC).", "rough r²SCAN relaxations of a search, in our DFT code, 18 runs (173 to 174 atoms): 10 to 61 s each on one H100.", "single points in HSE06, DD-PBE0, HISS, with the search for lower states, in our DFT code (173 atoms): 764 s on 16 vCPUs (AMD EPYC).", "HSE06 relaxation and single point, in our DFT code, 3 runs (173 atoms): 28 to 44 s each on one H100.", "r²SCAN relaxation and single point, in our DFT code, 3 runs (173 to 174 atoms): 12 to 28 s each on one H100.", "single points in HSE06, DD-PBE0, HISS, with the search for lower states, in our DFT code, 2 runs (173 atoms): 39 to 101 s each on one H100.", "the molecule O₂ in each method, in our DFT code (2 atoms): 76 s on one H200.", "r²SCAN force constants by finite differences, in our DFT code (174 atoms): 168 s on 8 vCPUs (AMD EPYC).", "rough r²SCAN relaxations of a search, in our DFT code (174 atoms): 8 s on one H200.", "single points in HSE06, DD-PBE0, HISS, with the search for lower states, in our DFT code (174 atoms): 57 s on one H200.", "HSE06 relaxation and single point, in our DFT code (174 atoms): 20 s on one H200.", "single points in r²SCAN, HSE06, DD-PBE0, HISS, with the search for lower states, in our DFT code (174 atoms): 127 s on one H200.", "single points in HSE06, with the search for lower states, in our DFT code (174 atoms): 2,170 s on 32 vCPUs (Intel Xeon).", "r²SCAN relaxation and single point, in our DFT code (174 atoms): 17 s on one H200."]}